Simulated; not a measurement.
{"formula": "Na2Mn3I2Cl6", "space_group": "R-3m", "property": "relaxed structure and formation energy", "method": {"name": "r²SCAN+U+rVV10 (U = 1.7 eV on Mn)", "program": "dft", "known_error": "On oxides and halides with a U in our tests, it missed measured formation enthalpies by 0.03 eV per atom and volumes by 2% on average. Its competing phases and elements may have used any of our builds. Put on one zero, their energies agreed within 0.13 meV per atom in nine of ten, but about one magnetic run in fifty ended in another state."}, "notes": ["A learned potential took the relaxation's first steps, and DFT finished it. No distortion of lower symmetry was looked for, except any that an order of spins or orbitals brings, so the crystal may be unstable against one.", "The values with spin–orbit coupling rest on a further run, with no atom moved and the spins started along c. All the others leave it out.", "The hull is built from a list of measured and predicted phases of these elements, in the same method. Most of those were relaxed by a learned potential and then loosely by DFT, which in a few left the potential's cell as it was.", "The energies of the metals with a U, and of O₂, F₂ and Cl₂, each have a shift that is fitted to measured formation enthalpies.", "The formation energy is relative to bcc Na, Mn's fitted energy, solid I₂ and Cl₂'s fitted energy.", "Our list of phases has no other structure of this formula, so none was compared.", "Its gap is called direct or indirect in the zone of the magnetic cell, which is twice as large as the crystal's primitive cell and folds its bands.", "In our tests on five chlorides and bromides, the gap in r²SCAN with a U was up to 1.5 eV too narrow.", "With spin–orbit coupling a gap in r²SCAN+U+rVV10 is usually too narrow, so it needn't be nearer the real one than the gap without.", "r²SCAN+U+rVV10 can choose the wrong magnetic order, or give one to a crystal that really has none."], "caution": "Some of these results are doubtful; see the notes after them.", "values": {"formation_energy_eV_per_atom": -1.541, "energy_above_hull_meV_per_atom": 54, "band_gap_eV": 3.44, "gap_is_direct": true, "least_direct_gap_eV": 3.44, "density_g_per_cm3": 3.25, "volume_Å3_per_atom": 26.61, "magnetic_order": "antiferromagnetic", "kind_of_order_is_decided_in_this_method": true, "net_moment_μB_per_formula_unit": 0.0, "formation_energy_with_spin_orbit_eV_per_atom": -1.536, "band_gap_with_spin_orbit_eV": 3.24, "dimensions_of_bonding": 3, "is_polar": false, "nearest_neighbours_Å": {"Mn–Cl": 2.59, "Mn–I": 2.79, "Na–Cl": 2.94}, "neighbours": {"Na": "6 Cl (3 at 2.94 and 3 at 2.97 Å) [NaCl₆ trigonal prism]", "Mn": "4 Cl at 2.59 Å and 2 I at 2.79 Å [MnCl₄I₂ octahedron]", "I": "3 Mn at 2.79 Å", "Cl": "2 Mn at 2.59 Å (95° apart) and 2 Na at 2.94 and 2.97 Å"}, "shortest_distances_of_other_pairs_Å": {"Mn–Mn": 3.82}, "lowest_mixture_of_other_formulas": [{"formula": "MnCl2", "space_group": "R-3m", "share_of_atoms": 0.385, "formation_energy_eV_per_atom": -1.635, "structure_is_from": "the Materials Project"}, {"formula": "Na6MnCl8", "space_group": "Fm-3m", "share_of_atoms": 0.385, "formation_energy_eV_per_atom": -2.003, "structure_is_from": "the Materials Project"}, {"formula": "MnI2", "space_group": "P-3m1", "share_of_atoms": 0.231, "formation_energy_eV_per_atom": -0.848, "structure_is_from": "the Materials Project"}], "energy_above_that_mixture_meV_per_atom": 54}, "structure": {"cell": {"a": 7.641, "c": 20.527}, "sites": [["Na", "6c", 0, 0, 0.3422], ["Mn", "9d", 0.5, 0, 0.5], ["I", "6c", 0, 0, 0.0838], ["Cl", "18h", 0.1559, 0.8441, 0.2381]], "relaxed_in": "r²SCAN+U+rVV10 (U = 1.7 eV on Mn)", "before_relaxation": {"source": "a calculated one, made by putting other elements into a structure from the Materials Project or the Crystallography Open Database and relaxing it with the learned potential PET-OMat", "space_group": "R-3m", "cell": {"a": 7.766, "c": 20.559}, "sites": [["Na", "6c", 0, 0, 0.3446], ["Mn", "9d", 0.5, 0, 0.5], ["I", "6c", 0, 0, 0.0848], ["Cl", "18h", 0.1536, 0.8464, 0.2369]]}}, "notes_on_the_results": {"notes": ["Through its 6 Cl, Na shares edges with 3 Na and 3 Mn, and corners with 6 Mn. Through its 2 I and 4 Cl, Mn shares edges with 2 Na and 4 Mn, and corners with 4 Na.", "Occupations of the d shells' natural orbitals, out of 1 for each spin, with U = 1.7 eV on Mn: Mn, majority 1.00 × 5 and minority 0.12, 0.09, 0.02 × 3.", "Its band edges weren't searched for again with spin–orbit coupling, so its gap with that may be too wide."]}, "run_times": {"relaxation_and_ground_state": ["The learned potential PET-OMat, first guess at the structure, which DFT may not use (13 atoms): 9 s on 4 vCPUs (AMD EPYC).", "r²SCAN+U+rVV10 single point, 6 runs (spin-polarised): from 17 s (13 atoms, 32 k-points, light settings) to 31 s (26 atoms, 16 k-points, light settings) on 4 vCPUs (Intel Xeon), summing to 2.4 min.", "r²SCAN+U+rVV10 single point, 6 runs (spin-polarised): from 12 s (13 atoms, 128 k-points) to 21 s (26 atoms, 64 k-points) on 16 vCPUs (Intel Xeon), summing to 94 s.", "r²SCAN+U+rVV10 relaxation (13 atoms, 3×3×3 k-mesh, spin-polarised, 6 steps): 11 s on 16 vCPUs (Intel Xeon).", "r²SCAN+U+rVV10 single point with band energies, 4 runs (26 atoms, spin-polarised): from 12 s (16 k-points, bands at 8 k-points) to 44 s (64 k-points, bands at 25 k-points) on 16 vCPUs (Intel Xeon), summing to 1.7 min.", "r²SCAN+U+rVV10+SOC single point with band energies (26 atoms, 16 k-points, bands at 8 k-points): 26 s on 16 vCPUs (AMD EPYC).", "Together these used 72 vCPU-minutes."]}}